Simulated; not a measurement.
{"formula": "Rb3ZnBr5", "space_group": "Pnma", "property": "dielectric response", "method": {"name": "r²SCAN perturbation theory for the field, and r²SCAN+rVV10 finite displacements for the vibrations, at 0 K", "program": "dft", "known_error": "In our tests against measurements, in r²SCAN, electronic permittivities of main-group and closed-shell compounds were typically 4% too high (65 crystals), and static ones under 20 were 4% off (85, mostly measured at room temperature)."}, "notes": ["The indices and the reflectance, at normal incidence, hold well below the gap and above the vibrations, and the polarisability is by Clausius and Mossotti's relation. A single permittivity is a mean over directions, and the single index and the reflectance follow from the mean electronic permittivity. The principal indices are listed lowest first, and the birefringence is their spread.", "Tensors have x along a and y in the plane of a and b, and a Born tensor is that of the atom at its site's listed position, with a row for each direction of the field. An element's sites are numbered in the structure's order.", "The listed frequencies are harmonic, at Γ and transverse, with each degenerate set given once. Stability away from Γ wasn't calculated.", "The remaining notes are on the crystal's structure and ground state.", "The gap of a halide in r²SCAN+rVV10 is typically 25 to 35% too narrow, by our tests."], "values": {"static_permittivity": 6.05, "electronic_permittivity": 2.8, "ionic_permittivity": 3.25, "refractive_index": 1.67, "principal_refractive_indices": [1.67, 1.673, 1.681], "birefringence": 0.011, "reflectance_below_the_gap": 0.064, "electronic_polarisability_Å3_per_formula_unit": 27.6, "static_permittivity_tensor": [[6.11, 0, 0], [0, 5.76, 0], [0, 0, 6.28]], "electronic_permittivity_tensor": [[2.79, 0, 0], [0, 2.83, 0], [0, 0, 2.8]], "born_charges_e": [{"site": "Rb1", "mean": 1.26, "tensor": [[1.33, 0, 0.04], [0, 1.19, 0], [0.01, 0, 1.24]]}, {"site": "Rb2", "mean": 1.2, "tensor": [[1.14, 0.09, -0.06], [0.04, 1.31, 0.05], [-0.08, 0.04, 1.16]]}, {"site": "Zn", "mean": 1.82, "tensor": [[1.7, 0, 0.03], [0, 1.91, 0], [0.06, 0, 1.84]]}, {"site": "Br1", "mean": -1.07, "tensor": [[-0.81, 0, 0.11], [0, -0.84, 0], [0.11, 0, -1.56]]}, {"site": "Br2", "mean": -1.2, "tensor": [[-1.25, 0, 0], [0, -1.18, 0], [-0.02, 0, -1.15]]}, {"site": "Br3", "mean": -1.06, "tensor": [[-1.31, 0, 0.3], [0, -0.91, 0], [0.29, 0, -0.97]]}, {"site": "Br4", "mean": -1.08, "tensor": [[-0.97, -0.3, -0.09], [-0.28, -1.4, -0.13], [-0.05, -0.16, -0.86]]}], "infrared_active_frequencies_cm-1": [30, 33, 36, 41, 43, 43, 48, 51, 52, 55, 55, 61, 61, 61, 62, 69, 70, 71, 74, 78, 79, 81, 85, 87, 89, 93, 93, 94, 98, 99, 101, 104, 107, 185, 185, 213, 214, 221, 221, 232], "permittivity_that_each_adds": [0.13, 0.05, 0.08, 0.25, 0.01, 0.04, 0.03, 0.0, 0.02, 0.12, 0.08, 0.21, 0.0, 0.03, 0.26, 0.0, 0.02, 0.07, 0.17, 0.08, 0.18, 0.0, 0.22, 0.15, 0.18, 0.0, 0.11, 0.32, 0.14, 0.0, 0.0, 0.0, 0.02, 0.0, 0.0, 0.0, 0.08, 0.09, 0.0, 0.1], "other_optical_frequencies_cm-1": [27, 29, 30, 31, 31, 36, 36, 37, 38, 38, 43, 46, 46, 46, 46, 47, 48, 50, 50, 54, 54, 55, 57, 57, 59, 59, 64, 64, 64, 65, 65, 68, 70, 72, 73, 73, 75, 83, 84, 84, 84, 85, 87, 87, 88, 89, 91, 92, 93, 96, 99, 102, 104, 107, 111, 113, 187, 187, 209, 209, 220, 230, 232, 238, 239], "highest_polar_longitudinal_frequency_cm-1": 245}, "measured": ["Measured on Rb3ZnBr5 (phase not stated): refractive index 1.656 (at 589 nm)."], "structure": {"cell": {"a": 8.946, "b": 10.442, "c": 13.182}, "sites": [["Rb", "4c", 0.0844, 0.25, 0.0473], ["Rb", "8d", 0.0825, 0.0168, 0.3281], ["Zn", "4c", 0.1898, 0.25, 0.607], ["Br", "4c", 0.1339, 0.25, 0.7849], ["Br", "4c", 0.3299, 0.25, 0.2658], ["Br", "4c", 0.4614, 0.25, 0.9904], ["Br", "8d", 0.1874, 0.5547, 0.0632]], "relaxed_in": "r²SCAN+rVV10", "starting_structure": "a calculated one from the Materials Project"}, "ground_state": {"method": "r²SCAN+rVV10", "program": "dft", "energy_above_hull_meV_per_atom": 0, "magnetic_order": "none"}, "notes_on_the_results": {"notes": ["Of the 3.25 that the ions add to the mean permittivity, 0.32 comes from the vibration at 94 cm⁻¹ (kinetic energy 54% Br and 46% Rb) and 0.26 from that at 62 cm⁻¹ (61% Rb and 38% Br). The lowest vibration that adds 0.1 or more is at 30 cm⁻¹ (90% Br), and adds 0.13. The polar vibrations' mean frequency, weighted by what each adds and taken over inverse squares, is 61 cm⁻¹.", "The lowest optical vibration's kinetic energy is 83% Br and 12% Rb, and the highest one's 59% Zn and 41% Br.", "The structure's symmetry forbids piezoelectricity."]}, "run_times": {"this_property": ["r²SCAN+rVV10 finite-difference Γ-point phonons with their ground state (36 atoms, 8 k-points): 2.2 min on 16 vCPUs (AMD EPYC).", "r²SCAN DFPT permittivity and Born charges with their ground state (36 atoms, 8 k-points, further k-points of its own for the field's response): 42 s on 16 vCPUs (AMD EPYC).", "Together these used 47 vCPU-minutes."]}}